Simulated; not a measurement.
{"formula": "CuV(PO4)2", "space_group": "P2_1/m", "property": "lattice thermal conductivity", "of": {"temperature_K": 300}, "method": {"name": "the phonons' Boltzmann equation with three-phonon, four-phonon and isotope scattering but none by spins, and wave-like tunnelling between branches, on forces from r²SCAN", "program": "The DFT code, phono3py 4.13 and FourPhonon 1.3, with our own scripts for the force constants", "known_error": "In our test of r²SCAN near 300 K on 44 crystals that are bonded in three dimensions, it lay typically 13% above single crystals' measured values and 50% above polycrystals', and one in ten was off by a factor of 2. None of those was a metal or a magnet, or held hydrogen."}, "notes": ["The crystal is taken as perfectly ordered, and any mixing of its elements on one kind of site, as in a solid solution, would usually lower the conductivity, and greatly if their masses differ widely.", "The conductivity is a mean over directions, for the perfect lattice as it is at 0 K, whether or not that survives to this temperature.", "The force constants were fitted to the forces in 36 randomly displaced supercells, with Born charges found by perturbation theory with PBEsol+U, on the crystal as relaxed in that, with a U of 7 eV on Cu and 2.4 eV on V.", "The forces are those of the antiferromagnetic state that was calculated, at 0 K. Heat that the spins carry is left out, and so is their scattering of phonons. That scattering would lower the lattice's part, above all where the spins are disordered. In our test at 300 K, MnF₂, MnO and MnTe, and NiO and Fe₂O₃ with a U, came out at 0.7 to 1.4 times their measured conductivities, but Cr₂O₃ at 3.4 times.", "The strongest bonds set the cubic forces' share, which says little of a loosely held atom.", "The carriers' medians are weighted by the heat that each mode carries, and that of the free path needn't be the product of the other two. These medians follow whichever modes still carry the heat, so more scattering can raise them.", "The carriers' speed along a direction is only its part that way, and the figures that name no direction are of the mean.", "Branches are counted from the lowest at each wavevector.", "The phonons' mesh has 315 wavevectors, and a listed mode's share of the heat is that of all its equivalent wavevectors together. The modes nearest Γ also stand for the longer waves that the mesh misses, so their shares, and those of the lowest frequencies, depend on the mesh.", "Tunnelling between branches is in the conductivity, and is left out of the shares of the heat and of the medians.", "An element's sites are numbered in the order in which the structure lists them.", "The heat capacity and the diffusivity too are the vibrations' alone.", "Wavevectors q are in the reciprocal axes of the conventional cell.", "The remaining notes are on the crystal's structure and ground state.", "r²SCAN binds monovalent Cu in oxides too weakly against divalent Cu and the metal, by about 0.1 eV for each Cu atom in our test against measurement. So it makes Cu₂O unstable against CuO and Cu, though the real one is stable.", "r²SCAN can choose the wrong magnetic order, or give one to a crystal that really has none."], "caution": "The crystal's structure or ground state is in some doubt; see the notes after the results.", "structure": {"cell": {"a": 4.779, "b": 5.818, "c": 9.715, "beta": 92.8}, "sites": [["Cu", "2e", 0.1052, 0.25, 0.2132], ["V", "2e", 0.4352, 0.25, 0.7179], ["P", "2e", 0.5929, 0.25, 0.4105], ["P", "2e", 0.8855, 0.25, 0.9031], ["O", "2e", 0.1924, 0.25, 0.8678], ["O", "2e", 0.2777, 0.25, 0.3897], ["O", "2e", 0.6775, 0.25, 0.5645], ["O", "2e", 0.857, 0.25, 0.0564], ["O", "4f", 0.2838, 0.5518, 0.1711], ["O", "4f", 0.2773, 0.5344, 0.6596]], "relaxed_in": "r²SCAN", "starting_structure": "a calculated one from the Materials Project"}, "values": {"conductivity_W_per_m_K": 6.6, "conductivity_by_axis_W_per_m_K": {"a": 5.5, "b": 7.3, "c": 6.8}, "principal_conductivities_W_per_m_K": [3.8, 7.3, 8.6], "isotopically_pure_conductivity_W_per_m_K": 6.6, "conductivity_in_100_nm_grains_W_per_m_K": 4.3, "conductivity_by_axis_within_one_100_nm_grain_W_per_m_K": {"a": 3.4, "b": 5.3, "c": 4.2}, "frequency_below_which_heat_is_carried_in_100_nm_grains_cm-1": {"50%": 86, "90%": 247}, "percent_of_heat_by_the_lowest_three_branches_in_100_nm_grains": 53, "lattice_thermal_diffusivity_mm2_per_s": 2.8, "isochoric_heat_capacity_MJ_per_m3_K": 2.4, "heat_carriers": {"median_free_path_nm": 38, "median_speed_km_per_s": 3.1, "median_lifetime_ps": 11, "percent_of_heat_capacity_that_carries_half_the_heat": 0.9}, "heat_carriers_along_the_best_direction": {"median_speed_km_per_s": 2.8, "median_lifetime_ps": 19, "percent_of_heat_capacity_that_carries_half_the_heat": 0.32}, "heat_carriers_along_the_worst_direction": {"median_speed_km_per_s": 1.7, "median_lifetime_ps": 12, "percent_of_heat_capacity_that_carries_half_the_heat": 0.46}, "frequency_below_which_heat_is_carried_cm-1": {"50%": 63, "90%": 186}, "percent_of_heat_by_frequency_cm-1": {"0 to 50": 39, "50 to 100": 33, "100 to 150": 14, "150 to 200": 5, "200 to 250": 3, "250 to 300": 2, "over 300": 4}, "percent_of_heat_by_branch": {"1": 23, "2": 27, "3": 17, "4": 5, "5": 5, "6": 4, "7 to 72": 17}, "modes_that_carry_the_most_heat": [{"branch": 1, "at": "q = (1/9, 0, 0)", "equivalent_wavevectors": 2, "frequency_cm-1": 21, "speed_km_per_s": 3.0, "lifetime_ps": 130, "percent_of_heat": 3.6}, {"branch": 2, "at": "q = (0, 1/7, 0)", "equivalent_wavevectors": 2, "frequency_cm-1": 32, "speed_km_per_s": 3.9, "lifetime_ps": 73, "percent_of_heat": 3.5}, {"branch": 2, "at": "q = (0, 0, 1/5)", "equivalent_wavevectors": 2, "frequency_cm-1": 25, "speed_km_per_s": 3.7, "lifetime_ps": 97, "percent_of_heat": 3.4}, {"branch": 2, "at": "q = (1/9, 1/7, 0)", "equivalent_wavevectors": 4, "frequency_cm-1": 45, "speed_km_per_s": 4.3, "lifetime_ps": 35, "percent_of_heat": 3.2}, {"branch": 2, "at": "q = (0, 1/7, 1/5)", "equivalent_wavevectors": 4, "frequency_cm-1": 49, "speed_km_per_s": 4.5, "lifetime_ps": 26, "percent_of_heat": 2.6}, {"branch": 3, "at": "q = (1/9, 0, 0)", "equivalent_wavevectors": 2, "frequency_cm-1": 40, "speed_km_per_s": 5.0, "lifetime_ps": 30, "percent_of_heat": 2.3}, {"branch": 3, "at": "q = (0, 0, 1/5)", "equivalent_wavevectors": 2, "frequency_cm-1": 42, "speed_km_per_s": 5.6, "lifetime_ps": 25, "percent_of_heat": 2.0}, {"branch": 2, "at": "q = (1/9, 0, 1/5)", "equivalent_wavevectors": 2, "frequency_cm-1": 39, "speed_km_per_s": 3.6, "lifetime_ps": 57, "percent_of_heat": 1.8}], "heat_capacity_weighted_anharmonic_linewidth_percent_of_frequency": 1.7, "cubic_forces_at_classical_thermal_displacements_percent_of_harmonic": 13, "four_phonon_percent_of_heat_carrying_phonons_scattering": 8, "tunnelling_percent_of_conductivity": 6}, "ground_state": {"method": "r²SCAN", "program": "dft", "energy_above_hull_meV_per_atom": 35, "magnetic_order": "antiferromagnetic", "kind_of_order_is_decided_in_this_method": false}, "notes_on_the_results": {"notes": ["The direction of the lowest principal value lies 35° from a.", "The conductivity would be 9% higher without four-phonon scattering, and unchanged in the relaxation-time approximation.", "Our own correction for the longest sound waves, which phono3py's mesh samples poorly, gives 15% of the conductivity.", "The grains' walls are taken to scatter every phonon. The conductivity in grains includes 0.37 W/(m K) of tunnelling, which was calculated again with the walls' scattering added to the modes' widths. The values by axis within one grain include tunnelling.", "Tunnelling isn't calculated again for the mean values without four-phonon scattering and with one isotope of each element, but is held at 0.37 W/(m K).", "By the fitted force constants, the lowest optical mode at Γ is 66 cm⁻¹, moving the atoms mostly along a, with 39% of its kinetic energy on Cu, 35% on O (16% on O5), 13% on V and 13% on P; and the lowest mode of the waves that double the cell, at q = (0, 0, 1/2), is 47 cm⁻¹, moving the atoms mostly along a, with 39% of its kinetic energy on O (15% on O5), 28% on Cu, 17% on P (13% on P2) and 15% on V. A mode can be low because its atoms are heavy, so these shares needn't show which atom is held most loosely.", "A separate calculation of its harmonic spectrum, by frozen waves, found no imaginary mode at its own wavevectors.", "The remaining notes are on the crystal's structure and ground state.", "The magnetic order is undecided, since the lowest states are too close to rank with confidence.", "Without a U, the gap in r²SCAN of a compound with moments on an open d shell can be several times too narrow."]}, "run_times": {"this_property": ["Drawing of randomly displaced supercells: 3 s on 4 vCPUs (AMD EPYC).", "r²SCAN single point, 40 runs (spin-polarised): from 59 s (144 atoms, 4 k-points) to 7.5 min (240 atoms, 8 k-points) on 16 vCPUs, summing to 1.9 h.", "PBEsol+U single point, 3 runs (48 atoms, spin-polarised): from 9 s (16 k-points) to 26 s (84 k-points) on 16 vCPUs (AMD EPYC), summing to 45 s.", "PBEsol+U search for the lowest filling of the orbitals (48 atoms, 9 k-points, spin-polarised, light settings): 2.7 min on 4 vCPUs (AMD EPYC).", "PBEsol+U relaxation (48 atoms, 16 k-points, spin-polarised, 8 steps): 25 s on 16 vCPUs (AMD EPYC).", "PBEsol+U single point with band energies, 3 runs (48 atoms, 84 k-points, spin-polarised): from 33 s (bands at 38 k-points) to 45 s (bands at 73 k-points) on 16 vCPUs, summing to 1.9 min.", "PBEsol+U DFPT permittivity and Born charges with their ground state (48 atoms, 40 k-points, further k-points of its own for the field's response, spin-polarised): 2.3 min on 16 vCPUs (AMD EPYC).", "phono3py and FourPhonon, phonon Boltzmann transport with three-phonon scattering and randomly sampled four-phonon processes, after a fit of force constants to given forces (24 atoms, 315 three-phonon q-points): 8.3 min on 16 vCPUs (AMD EPYC).", "Together these used 34 vCPU-hours."]}}